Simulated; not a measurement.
{"formula": "BaLa2Sc2O7", "space_group": "P4_2/mnm", "property": "point defect", "of": {"defect": "interstitial H"}, "method": {"name": "HSE06 supercell at one k-point, with the atoms held where r²SCAN left them after a search in PBEsol, and corrected for its size", "program": "VASP 6.6.1, with our DFT code for the band gap and the permittivities, and pydefect 0.10.1 for the correction", "known_error": "Hydrogen's levels were 0.09 eV from measured ones on average in eight semiconductors, though in wide gaps it came out deep where a shallow state is also seen."}, "notes": ["Charges from +1 to −1 were calculated, in a supercell of 192 atoms whose images lie 11.6 Å apart. There, at one mean-value k-point, away from Γ, VASP relaxed eleven defect structures with PBEsol, and then, with r²SCAN, the best at each charge that the defect held. A relaxation stops, often at its first step in the second functional, once it is predicted to gain under 4 meV more in the first or 8 meV in the second, and that gain is counted. One that runs out of steps may have up to 50 meV left. The size correction (after Kumagai and Oba) uses a static permittivity of 25.", "Only its likeliest places were calculated, so a lower one may have been missed. Only the nearest neighbours are listed, so longer bonds may be left out.", "The remaining notes are on the crystal's structure and ground state.", "The gap in r²SCAN is typically 20 to 30% too narrow, by our tests."], "caution": "Some of these results are doubtful; see the notes after them.", "structure": {"cell": {"a": 5.824, "c": 20.663}, "sites": [["Ba", "4f", 0.2418, 0.2418, 0], ["La", "8j", 0.23, 0.23, 0.1836], ["Sc", "8j", 0.2443, 0.2443, 0.4007], ["O", "4e", 0, 0, 0.0942], ["O", "4e", 0, 0, 0.376], ["O", "4g", 0.2813, 0.7187, 0], ["O", "8h", 0, 0.5, 0.11], ["O", "8j", 0.305, 0.305, 0.2921]], "relaxed_in": "r²SCAN", "starting_structure": "a calculated one from the Materials Project"}, "values": {"host_band_gap_eV": 5.33, "stable_charges": [1, -1], "transition_levels": [{"charges": "+1/-1", "above_valence_band_eV": 3.25, "below_conduction_band_eV": 2.08}]}, "ground_state": {"method": "r²SCAN", "program": "our DFT code", "energy_above_hull_meV_per_atom": 0, "magnetic_order": "none"}, "notes_on_the_results": {"notes": ["VASP then ran HSE06 on three of the defect's structures and on the perfect cell, with the atoms held. Those are the states that were stable in r²SCAN or might become so, and the hybrid hasn't tested any other charge. The valence-band top is the perfect cell's highest level, moved by r²SCAN's step from its k-point to the true top, and the gap of 5.3 eV is HSE06's by our DFT code.", "As the Fermi level rises through the gap, the defect's charge goes from +1 to −1. (+1/−1) lies 3.25 eV above the valence-band top and 2.08 eV below the conduction-band bottom. It takes more than one electron at once (negative U), and there the charge 0 lies 1.77 eV higher.", "Counting from the valence-band top, the study from r²SCAN's energies, in the same gap, has (+1/−1) at 3.14 eV.", "At a charge of +1, it has 1 O at 0.99 Å. At a charge of −1, it has 4 La at 2.40 Å and 6 O at 2.54 to 2.82 Å.", "Much of the conduction-band bottom lies on La, whose 4f levels r²SCAN misplaces, so the defect's levels are less sure than usual. Not every starting structure settled in the search for a distortion that traps an electron at a charge of +1, so a lower state at a charge of 0 may have been missed.", "HSE06 often makes so wide a gap too narrow, by a few tenths of an eV or, in the widest, by over 2 eV, so levels may lie further from one edge or both than is given, and one just inside the true gap may be missed."]}, "run_times": {"this_property": ["Our DFT code, r²SCAN single point (48 atoms, 16 k-points): 43 s on 4 vCPUs (Intel Xeon).", "Our DFT code, HSE06 single point with band energies (48 atoms, 16 k-points, bands at 2 k-points): 7.2 min on 32 vCPUs (Intel Xeon).", "Our DFT code, r²SCAN single point with band energies (48 atoms, 36 k-points, bands at 4 k-points): 24 s on 16 vCPUs (Intel Xeon).", "Our DFT code, r²SCAN DFPT Γ-point phonons, permittivity and Born charges with their ground state (48 atoms, 16 k-points, 16-point k-mesh for the field's response in a reduced basis): 25 min on 16 vCPUs (AMD EPYC).", "pydefect, finite-size charge corrections, 16 runs: 2 to 6 s each on 4 vCPUs (AMD EPYC), summing to 51 s.", "Its runs, timed or not, include those on the perfect crystal, and the semilocal search for the defect's structures."]}}